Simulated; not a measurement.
{"formula": "ScRuIn", "space_group": "I4mm", "property": "electric field gradients and quadrupole couplings", "method": {"name": "r²SCAN", "program": "dft", "known_error": "In our tests on 74 crystals, 83 quadrupole couplings of various elements lay typically 10% from the measured ones, and within 25% four times in five, though small ones can be far off."}, "notes": ["The gradients are for atoms at rest. Vzz is the tensor's principal value of largest size. A coupling is the size of eQVzz/h, for the isotope's tabulated quadrupole moment Q (Stone, IAEA, INDC(NDS)-0833, 2021).", "Spin–orbit coupling is left out, which can move the gradients at and beside In. In our tests it moved some heavy elements' by next to nothing, and Bi's in Bi₂Se₃ by over half.", "The remaining notes are on the crystal's structure and ground state.", "In an intermetallic compound, boride, carbide or silicide of a transition metal, the gap in r²SCAN can be too wide as well as too narrow."], "structure": {"cell": {"a": 3.363, "c": 9.593}, "sites": [["Sc", "2a", 0, 0, 0], ["Ru", "2a", 0, 0, 0.3579], ["In", "2a", 0, 0, 0.6947]], "relaxed_in": "r²SCAN", "starting_structure": "a calculated one from the Alexandria database"}, "values": {"sites": {"Sc": {"Vzz_1e21_V_per_m2": 1.39, "asymmetry": 0.0, "isotope": "45Sc", "quadrupole_coupling_size_MHz": 7.4, "highest_NQR_line_MHz": 1.58}, "Ru": {"Vzz_1e21_V_per_m2": -9.48, "asymmetry": 0.0, "isotope": "101Ru", "quadrupole_coupling_size_MHz": 105, "highest_NQR_line_MHz": 31.6}, "In": {"Vzz_1e21_V_per_m2": -8.68, "asymmetry": 0.0, "Vzz_axis": "along c (towards a neighbouring Sc)", "isotope": "115In", "quadrupole_coupling_size_MHz": 162, "highest_NQR_line_MHz": 27.0}}}, "ground_state": {"method": "r²SCAN", "program": "dft", "energy_above_hull_meV_per_atom": 0, "magnetic_order": "none"}, "notes_on_the_results": {"notes": ["By Löwdin's projections, In's p orbital along the axis of Vzz holds 0.91 electrons, and the two across it 0.74 each on average. These counts move charge from anions to cations, so they compare only between sites with like neighbours, and to about 0.03 electron. In our tests an imbalance of under 0.2 electron followed the gradient poorly."]}, "run_times": {"this_property": ["r²SCAN single point with electric field gradients (3 atoms, 800 k-points): 7 s on 4 vCPUs (AMD EPYC).", "r²SCAN single point (3 atoms, 800 k-points): 7 s on 4 vCPUs (AMD EPYC).", "Together these used 56 vCPU-seconds."]}}